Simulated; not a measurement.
{"material": "amorphous Si₆₄Al₃₆ oxide", "family": "silicate glasses and oxynitrides", "design": {"base": "Al", "second": "Si", "second_percent": 64, "third": null, "third_percent": 0, "fourth": null, "fourth_percent": 0, "nitrogen": 0}, "nominal_atomic_percent": {"Al": 12.77, "O": 64.54, "Si": 22.7}, "method": "One cell of this glass, which learned potentials quenched from the melt and DFT then relaxed. One cell's values scatter about the glass's. Springs kept the hot anions from pairing. So fast a quench leaves more disorder than a real glass has, and the composition may really crystallise or unmix. VASP then calculated the cells in r²SCAN+rVV10 at one k-point, without spin. A cell counts as relaxed if no force is over 0.15 eV/Å. A learned potential proposes how the ions follow a strain or a field, and directions in which it slides are pinned. That can leave one cell's modulus a fifth too high. The moduli are Voigt's averages, an upper bound. Neighbours are counted within 1.32 times the cation's usual distance to its three nearest anions, and their means are over the cations. The mean bond length averages each kind of bond's median. The formation energy is from the elements' crystals and molecules, whose runs had their own cutoff and k-meshes, with no correction. The electrons' responses are plain r²SCAN's. The spectrum is of independent electrons on a finer mesh, with the empty bands raised by HSE06's shift. Tauc's line is fitted where α is 30,000 to 200,000 per cm, and no gap is given where it ends well below the cells' lowest transitions. The index is at 633 nm, from ε∞ in a finite field, with that spectrum's dispersion.", "check_against_measurements": {"summary": "Against measurements on dense films and bulk glasses of oxides and oxynitrides, this method's mean error, and its root-mean-square error in a change, were: density 1% low and 5% (45 cases); Young's modulus 18% low and 21% (29 cases); index 1% high and 3% (34 cases); dielectric constant κ 3% low and 37% (76 cases); Tauc gap 13% low and 23% (31 cases, and 1 with no value). Over amorphous materials of all sorts, they were 1% high and 2% for 50 bond lengths, and 1% high and 13% for 53 coordination numbers. No formation energy or thermal conductivity was compared.", "properties": {"density": {"bar": "met", "least_change_taken_as_resolved": "12%"}, "Young's modulus": {"bar": "missed, with an error in a change of 21% (23% among films), against a bar of 11% and 64% for predicting no change", "least_change_taken_as_resolved": "26%"}, "refractive index": {"bar": "missed, with an error in a change of 4.1% among films, against a bar of 3.5% and 19% for predicting no change", "least_change_taken_as_resolved": "7%"}, "dielectric constant κ": {"bar": "missed, with an error in a change of 37% (45% among films), against a bar of 15% and 90% for predicting no change", "least_change_taken_as_resolved": "57%"}, "Tauc gap": {"bar": "missed, with an error in a change of 23%, against a bar of 9% and 39% for predicting no change", "least_change_taken_as_resolved": "26%"}, "mean bond length": {"bar": "missed, with an error in a change of 2.7% among films, against a bar of 2% and 22% for predicting no change", "least_change_taken_as_resolved": "4%"}, "mean coordination number": {"bar": "missed, with an error in a change of 13% (15% among films), against a bar of 10% and 69% for predicting no change", "least_change_taken_as_resolved": "17%"}}}, "atoms_in_the_cell": {"Al": 14, "O": 67, "Si": 23}, "density_g_per_cm3": 2.372, "youngs_modulus_gpa": 79.777, "mean_coordination": 4.108, "mean_bond_length_angstrom": 1.667, "formation_energy_ev_per_atom": -3.013, "static_dielectric_constant": 5.009, "refractive_index": 1.506, "tauc_gap_ev": 6.58, "bulk_modulus_gpa": 51.712, "shear_modulus_gpa": 32.094, "electronic_dielectric_constant": 2.242, "hse06_gap_between_levels_at_gamma_ev": 6.122, "failures": [], "structure_from_the_learned_potential": {"cubic_cell_side_angstrom": 11.382, "positions_angstrom": {"Al": [[0.721, 4.808, 4.762], [0.332, 7.459, 5.324], [11.32, 9.863, 11.072], [7.042, 3.539, 6.917], [8.936, 7.986, 11.069], [8.902, 8.996, 4.761], [5.743, 7.921, 9.417], [9.873, 10.172, 7.442], [2.139, 6.709, 7.325], [0.874, 1.845, 6.079], [9.748, 1.849, 2.173], [0.184, 4.735, 7.402], [7.173, 3.234, 10.207], [5.815, 9.274, 6.164]], "O": [[6.089, 3.607, 3.249], [1.871, 4.021, 3.769], [3.958, 3.576, 5.311], [1.999, 8.885, 10.82], [2.185, 1.672, 4.987], [7.938, 5.4, 3.614], [6.359, 10.856, 6.122], [1.758, 6.179, 11.01], [2.191, 10.705, 6.174], [0.899, 0.945, 7.789], [8.636, 9.681, 3.237], [1.579, 7.861, 1.684], [10.737, 10.255, 1.283], [1.356, 3.639, 10.647], [0.782, 3.565, 6.311], [8.117, 1.051, 4.917], [4.215, 9.019, 5.656], [2.565, 10.403, 8.732], [9.111, 3.046, 3.201], [1.207, 6.708, 3.963], [9.01, 6.652, 0.829], [10.133, 7.918, 5.147], [6.401, 1.99, 6.698], [10.41, 4.876, 4.507], [8.497, 0.54, 1.444], [8.182, 3.902, 5.68], [2.733, 7.706, 8.607], [5.836, 8.558, 1.64], [5.543, 3.536, 9.83], [9.718, 0.297, 8.304], [10.854, 2.301, 0.914], [4.525, 9.046, 9.887], [6.248, 8.387, 7.734], [7.413, 1.607, 10.695], [5.598, 5.581, 4.919], [5.669, 1.159, 4.228], [7.395, 8.393, 5.603], [10.367, 8.625, 10.401], [8.4, 9.386, 0.86], [3.434, 4.766, 9.378], [0.661, 6.017, 6.285], [7.882, 4.228, 0.054], [10.057, 0.38, 3.229], [5.743, 6.028, 2.273], [0.174, 9.787, 7.633], [7.756, 3.96, 8.559], [5.414, 4.491, 7.336], [10.773, 2.381, 9.622], [10.021, 4.83, 7.959], [6.314, 10.791, 0.322], [3.79, 2.381, 2.951], [6.021, 1.608, 1.626], [2.1, 9.19, 3.954], [10.438, 4.612, 11.108], [0.258, 11.296, 10.152], [7.051, 8.331, 10.6], [9.532, 10.445, 5.667], [10.711, 1.37, 5.555], [3.429, 5.928, 6.491], [1.754, 8.154, 6.201], [3.908, 7.205, 0.568], [1.255, 5.459, 8.568], [5.607, 6.22, 9.34], [3.759, 7.427, 3.113], [7.916, 6.337, 7.359], [8.721, 6.162, 9.84], [8.87, 8.807, 7.81]], "Si": [[9.612, 0.51, 4.834], [9.309, 10.457, 1.998], [2.169, 7.75, 3.178], [7.026, 0.836, 0.638], [6.354, 5.163, 3.512], [2.667, 9.321, 5.481], [2.323, 7.495, 0.312], [1.964, 4.972, 9.963], [2.909, 2.883, 4.232], [1.45, 10.73, 7.617], [4.998, 4.779, 9.03], [2.992, 9.026, 9.448], [8.644, 5.36, 8.43], [4.519, 4.928, 5.951], [5.395, 2.177, 3.007], [7.747, 7.915, 7.161], [10.996, 0.887, 9.055], [4.842, 7.295, 1.908], [9.007, 5.34, 11.313], [8.946, 4.26, 4.276], [6.617, 0.929, 5.527], [6.784, 9.286, 0.557], [11.196, 3.183, 11.005]]}}, "structure_relaxed_by_dft": {"cubic_cell_side_angstrom": 11.364, "positions_angstrom": {"Al": [[0.735, 4.827, 4.75], [0.324, 7.454, 5.335], [11.355, 9.816, 11.047], [7.035, 3.53, 6.913], [8.932, 7.977, 11.026], [8.88, 8.977, 4.746], [5.732, 7.915, 9.4], [9.844, 10.149, 7.436], [2.13, 6.699, 7.325], [0.879, 1.843, 6.064], [9.727, 1.836, 2.177], [0.186, 4.723, 7.389], [7.167, 3.233, 10.197], [5.799, 9.25, 6.149]], "O": [[6.097, 3.603, 3.267], [1.89, 4.042, 3.759], [3.965, 3.565, 5.306], [1.964, 8.877, 10.804], [2.18, 1.673, 4.958], [7.935, 5.41, 3.611], [6.348, 10.828, 6.112], [1.735, 6.163, 10.995], [2.173, 10.7, 6.16], [0.883, 0.952, 7.78], [8.623, 9.663, 3.221], [1.554, 7.84, 1.686], [10.747, 10.214, 1.276], [1.358, 3.62, 10.631], [0.796, 3.563, 6.295], [8.102, 1.046, 4.906], [4.2, 9.007, 5.636], [2.559, 10.392, 8.714], [9.08, 3.04, 3.191], [1.201, 6.692, 3.975], [9.001, 6.663, 0.831], [10.103, 7.898, 5.155], [6.383, 1.986, 6.689], [10.404, 4.855, 4.498], [8.5, 0.537, 1.438], [8.162, 3.9, 5.671], [2.73, 7.693, 8.606], [5.831, 8.538, 1.632], [5.535, 3.522, 9.821], [9.682, 0.287, 8.306], [10.838, 2.298, 0.929], [4.517, 9.041, 9.886], [6.222, 8.361, 7.711], [7.428, 1.603, 10.662], [5.589, 5.592, 4.913], [5.659, 1.149, 4.212], [7.371, 8.373, 5.579], [10.368, 8.609, 10.364], [8.398, 9.375, 0.845], [3.433, 4.759, 9.367], [0.656, 6.013, 6.284], [7.864, 4.231, 0.062], [10.049, 0.375, 3.227], [5.723, 6.007, 2.262], [0.164, 9.773, 7.619], [7.739, 3.957, 8.553], [5.412, 4.487, 7.328], [10.742, 2.373, 9.618], [10.009, 4.813, 7.954], [6.31, 10.778, 0.329], [3.799, 2.394, 2.929], [6.044, 1.628, 1.616], [2.069, 9.179, 3.948], [10.421, 4.607, 11.091], [0.266, 11.266, 10.132], [7.05, 8.321, 10.569], [9.509, 10.42, 5.66], [10.695, 1.366, 5.554], [3.416, 5.918, 6.484], [1.747, 8.147, 6.204], [3.886, 7.199, 0.56], [1.258, 5.443, 8.553], [5.607, 6.211, 9.336], [3.744, 7.423, 3.104], [7.901, 6.316, 7.337], [8.709, 6.164, 9.827], [8.839, 8.788, 7.798]], "Si": [[9.598, 0.504, 4.831], [9.313, 10.426, 1.979], [2.153, 7.737, 3.177], [7.034, 0.838, 0.627], [6.348, 5.165, 3.51], [2.651, 9.315, 5.472], [2.298, 7.48, 0.313], [1.961, 4.958, 9.949], [2.916, 2.888, 4.216], [1.439, 10.721, 7.607], [4.996, 4.771, 9.018], [2.983, 9.02, 9.44], [8.633, 5.352, 8.419], [4.515, 4.926, 5.944], [5.403, 2.179, 2.997], [7.724, 7.892, 7.137], [10.967, 0.878, 9.05], [4.826, 7.28, 1.897], [8.995, 5.343, 11.306], [8.933, 4.256, 4.269], [6.602, 0.922, 5.518], [6.781, 9.269, 0.551], [11.177, 3.176, 10.997]]}}, "run_times": ["melt and quench on the learned potential PET-MAD-S 1.6 (with VASP's single points, to correct its pressure), 4 runs (96 to 104 atoms): 6,552 to 7,646 s each on 4 vCPUs (AMD EPYC).", "r²SCAN+rVV10 relaxation in VASP, 6 runs (96 to 104 atoms): 175 to 389 s each on 16 vCPUs (AMD EPYC, Intel Xeon).", "r²SCAN response to a field in VASP, 4 runs (96 to 104 atoms): 804 to 1,397 s each on 16 vCPUs (AMD EPYC, Intel Xeon).", "r²SCAN response to a field in VASP (again, by damped steps, as the Born charges had missed their sum rule), 3 runs (96 to 104 atoms): 1,145 to 2,626 s each on 16 vCPUs (AMD EPYC).", "r²SCAN+rVV10 force constants in VASP, 4 runs (96 to 104 atoms): 423 to 732 s each on 16 vCPUs (AMD EPYC, Intel Xeon).", "r²SCAN+rVV10 elastic constants in VASP, 6 runs (96 to 104 atoms): 600 to 1,135 s each on 16 vCPUs (AMD EPYC, Intel Xeon).", "HSE06 levels in VASP, 4 runs (96 to 104 atoms): 95 to 136 s each on 16 vCPUs (AMD EPYC).", "r²SCAN optical spectrum in VASP, 4 runs (96 to 104 atoms): 308 to 836 s each on 16 vCPUs (AMD EPYC).", "melt and quench on the learned potential PET-MAD-S 1.6, 2 runs (99 atoms): 3,842 to 4,016 s each on 4 vCPUs (AMD EPYC, Intel Xeon)."]}